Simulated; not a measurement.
{"property": "adsorption energy", "adsorbate": "InMe3", "adsorbate_name": "trimethylindium", "adsorbate_formula": "C3H9In", "surface": "bare tetragonal W₂N(001), of the β-Mo₂N type", "series": ["Adsorption of the compounds MMe3 on bare tetragonal W₂N(001), of the β-Mo₂N type, changing the central atom M", "Adsorption of InMe3 on the bare (100) faces of cubic nitrides and carbides, changing the compound"], "definition": "The energy of the slab with one adsorbate, less those of the relaxed clean slab and the free adsorbate, so that a negative one means binding. It has no zero-point, thermal or spin–orbit term.", "method": "Plane-wave PAW DFT, with a dipole correction and Gaussian smearing of 0.2 eV, extrapolated to none. r²SCAN+rVV10 relaxed the slabs at a cutoff of 570 eV with a shifted 2×2 mesh, and their energies are single points with a Γ-centred 3×3 mesh. rev-vdW-DF2 and vdW-DF2 each relaxed the lowest structure and its references again, with no search of its own (so a looser form may be lower in it) and with the slab scaled to its own lattice, at 510 eV (570 for vdW-DF2). The free adsorbate is in a box, at Γ with 0.01 eV of smearing, relaxed from a conformer that the learned potential OrbMol chose. The DFT code's cutoffs are the middle of a smooth edge, and its single points have its search for lower electronic states. The slab's runs have no spin.", "slab": "The slab was cut from the bulk crystal, with 4 atomic layers. The lowest 2 are held at the bulk's places. The best arrangements from annealing with the learned potential PET-MAD-S were at most 0.01 eV lower in DFT. Its cell has 64 W and 32 N, and one adsorbate on one side, which is 0.68 per nm².", "search": "The learned potential PET-MAD with D3 and another learned potential proposed poses from 240 starts and 48 further moves. DFT took a few steps in 17 trials, and went on to relax 12. The search was for the whole molecule, and didn't look for its reactions, whose products may lie much lower. Starts were put in contact, so a barrier may lie between the gas and a structure here.", "known_errors": "Against 5 measured energies of small molecules on RuO₂, IrO₂ and TiN, r²SCAN+rVV10 failed our check. It missed them by 0.47 eV on average (41% of their mean), mostly binding too strongly. The other methods' errors in the energies were 31% in rev-vdW-DF2, 17% in vdW-DF2 and 36% in RPBE. None of those adsorbates had In. Against the RPA on its own structures, on Cu, Ru, Mo and TiN, r²SCAN+rVV10 bound molecules more strongly by 0.42 eV on average (44%, in 38 cases), and atoms and radicals by 0.45 eV (12%, in 17). rev-vdW-DF2 did so by 21% and 13%. In 70 random cases, two searches that were at least as thorough as this one differed by over 0.05 eV in five (by up to 1.2 eV, or about 50%), and in a sixth only one of them found a minimum with the molecule whole. So a lower structure is missed in a few per cent or more. In 25 cases, 1.3 to 2 times the area moved the energy by 0.02 eV on average (1%), and 0.19 at most. On ten metallic faces two more held layers moved CO's and O's energies by 0.06 eV on average (2%), and by 0.13 at most.", "notes": ["This ordered crystal is a model of the cubic phase, whose N atoms are disordered.", "The energies here count from a higher, metastable form."], "adsorption_energy_eV": {"r²SCAN+rVV10": -1.56, "rev-vdW-DF2": -1.16}, "lower_product_from_another_start": {"about": "So in r²SCAN+rVV10 the whole adsorbate is at best metastable. The barrier to this wasn't calculated and may be high, and other products may lie lower.", "binding": "It is split into CH3In (bonded to the surface's W) and 2 × CH3 (bonded to the surface's W). Within the adsorbate 2 In–C bonds opened.", "energy_from_the_same_zero_eV": {"r²SCAN+rVV10": -4.02, "rev-vdW-DF2": -3.61, "vdW-DF2": -3.18}}, "log10_of_the_desorption_rate_per_s": {"about": "Only an estimate, which takes the binding energy for the barrier. Its prefactor of 1e16 per second is assumed, and could be off by two or three powers of ten. Each 0.1 eV of error in the energy is about another, and r²SCAN+rVV10 mostly binds too strongly, so the true rate is probably higher, and may lie outside the range. A reaction may come first.", "150 °C": {"r²SCAN+rVV10": -3, "range_over_the_functionals": [-3, 7]}, "300 °C": {"r²SCAN+rVV10": 2, "range_over_the_functionals": [2, 9]}}, "in_r²SCAN+rVV10": {"geometry": {"about": "A bond here is a distance within 0.4 Å of the sum of two covalent radii, or 0.3 Å with H.", "binding": "Its In is bonded to 1 W of the surface; 2 of its C are each bonded to 1 W of the surface; 2 of its H are each bonded to 1 W of the surface.", "bonds_to_the_surface": {"adsorbate In (which had bonds to 3 C) to surface W (which had 2 N among its neighbours)": {"ang": [2.95], "bond_index_ICOBI": [0.49]}, "adsorbate C (which had bonds to 3 H and 1 In) to surface W (which had 3 N among its neighbours)": {"ang": [2.6, 2.6], "bond_index_ICOBI": [0.21, 0.21]}, "adsorbate H (which had bonds to 1 C) to surface W (which had 3 N among its neighbours)": {"ang": [2.17, 2.17], "bond_index_ICOBI": [0.07, 0.07]}}, "height_of_its_lowest_C_over_the_outermost_N_and_W_ang": 2.47, "its_most_changed_bonds_free_and_adsorbed_ang": {"In–C": [[2.169, 2.285], [2.169, 2.285], [2.169, 2.176]], "C–H": [[1.09, 1.11], [1.091, 1.11], [1.089, 1.102], [1.092, 1.102]]}, "angles_free_and_adsorbed_deg": {"at its bonded In": [[119.3, 120.0, 120.7], [97.8, 117.9, 118.0]]}, "largest_move_in_the_slab_but_for_H_ang": {"N": 0.18}, "shortest_distance_to_its_periodic_images_ang": 7.21}, "parts_of_the_energy_eV": {"straining_the_slab": 0.28, "straining_the_adsorbate": 1.23, "joining_the_two_in_those_shapes": -3.07}, "rVV10's_term_within_the_whole_eV": -0.55, "bader_charges_e": {"net_on_the_adsorbate's_atoms": -0.46, "at_its_closest_bonds_before_and_after": {"adsorbate In (which had bonds to 3 C)": [1.23, 0.98], "surface W (which had 2 N among its neighbours)": [0.65, 0.6], "adsorbate C (which had bonds to 3 H and 1 In)": [-0.38, -0.44], "adsorbate H (which had bonds to 1 C)": [-0.01, -0.07]}}, "dipole_of_the_free_adsorbate_debye": 0.01, "work_function_clean_and_covered_eV": [3.88, 4.13], "d_band_centre_of_the_clean_site_from_the_fermi_level_eV": {"W": -0.26}, "structure": {"about": "In Å, from the slab's nearest atom, with z along the outward normal.", "cell_ang": [[12.103, 0.0, 0.0], [0.0, 12.103, 0.0], [0.0, 0.0, 27.0]], "adsorbate": ["In 2.82 -0.21 2.76", "C 3.75 0.72 4.49", "H 3.60 1.80 4.47", "H 4.82 0.52 4.50", "H 3.31 0.33 5.41", "C 0.55 -0.04 2.54", "H 0.40 0.92 2.04", "H -0.18 -0.11 3.35", "H 0.42 -0.95 1.91", "C 2.99 -2.48 2.54", "H 3.96 -2.63 2.04", "H 2.93 -3.21 3.35", "H 2.09 -2.62 1.91"], "nearest_atoms_of_the_slab": ["W 0.00 0.00 0.00", "W 3.03 -3.03 0.00", "N 1.57 1.57 0.04", "N 4.60 -1.46 0.05", "N 1.52 -4.54 0.21", "N -1.51 -1.51 0.21", "W 0.02 -3.01 -0.16", "W 3.15 0.12 -0.15", "W 6.12 -2.92 -0.17", "W 0.11 3.09 -0.17", "W 1.57 -1.46 -1.75"]}}, "as_the_other_functionals_relaxed_it": {"rev-vdW-DF2": {"lattice_longer_by_percent": 0.4, "bond_from_its_In_to_W_ang": 3.0}, "vdW-DF2": {"lattice_longer_by_percent": 2.9, "binding": "Its In is bonded to 1 W of the surface; 2 of its H are each bonded to 1 W of the surface.", "bond_from_its_In_to_W_ang": 3.15}}, "orbital_levels_from_the_vacuum_eV": {"about": "An empty level within 1.2 eV of the vacuum is left out.", "r²SCAN+rVV10": {"free_adsorbate": {"highest_filled": -6.04, "lowest_empty": -1.29}}}, "runs_below": "They are those on the slab with its adsorbate, and any that ran out of memory. The references' had like inputs, and are left out with their warnings. The first steps were stopped after six on purpose, which the DFT code can call a failure.", "run_times": ["relaxations with a learned potential, and not DFT (109 atoms): 43 s on one shared H100.", "search for poses with the learned potential PET-MAD-S 1.6.0 and D3 (109 atoms): 846 s on 16 vCPUs (Intel Xeon).", "r²SCAN+rVV10 first steps from several poses in the DFT code, 5 runs (109 atoms): 287 to 1,735 s each on 8 vCPUs (AMD EPYC).", "r²SCAN+rVV10 relaxation, 12 runs (109 atoms): 131 to 5,855 s each on 8 vCPUs (AMD EPYC, Intel Xeon).", "r²SCAN+rVV10 single point, 2 runs (109 atoms): 608 to 728 s each on 16 vCPUs (AMD EPYC, Intel Xeon).", "rev-vdW-DF2 relaxation, 2 runs (109 atoms): 1,081 to 1,307 s each on 8 vCPUs (Intel Xeon).", "rev-vdW-DF2 single point, 2 runs (109 atoms): 211 to 370 s each on 16 vCPUs (Intel Xeon).", "vdW-DF2 relaxation, 2 runs (109 atoms): 693 to 3,998 s each on 8 vCPUs (AMD EPYC, Intel Xeon).", "vdW-DF2 single point, 2 runs (109 atoms): 116 to 258 s each on 16 vCPUs (AMD EPYC, Intel Xeon)."]}